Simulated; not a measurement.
{"formula": "ZrSnO4", "space_group": "C2/c", "property": "lattice thermal conductivity", "of": {"temperature_K": 300}, "method": {"name": "the phonons' Boltzmann equation with three-phonon, four-phonon and isotope scattering, and wave-like tunnelling between branches, on forces from r²SCAN", "program": "The DFT code, phono3py 4.13 and FourPhonon 1.3, with our own scripts for the force constants", "known_error": "In our test of r²SCAN near 300 K on 44 crystals that are bonded in three dimensions, it lay typically 13% above single crystals' measured values and 50% above polycrystals', and one in ten was off by a factor of 2."}, "notes": ["The crystal is taken as perfectly ordered, and any mixing of its elements on one kind of site, as in a solid solution, would usually lower the conductivity, and greatly if their masses differ widely.", "The conductivity is a mean over directions, for the perfect lattice as it is at 0 K, whether or not that survives to this temperature.", "The force constants were fitted to the forces in 118 randomly displaced supercells, with Born charges found by perturbation theory with r²SCAN.", "The strongest bonds set the cubic forces' share, which says little of a loosely held atom.", "The carriers' medians are weighted by the heat that each mode carries, and that of the free path needn't be the product of the other two. These medians follow whichever modes still carry the heat, so more scattering can raise them.", "Branches are counted from the lowest at each wavevector.", "The phonons' mesh has 770 wavevectors, and a listed mode's share of the heat is that of all its equivalent wavevectors together. The modes nearest Γ also stand for the longer waves that the mesh misses, so their shares, and those of the lowest frequencies, depend on the mesh.", "Tunnelling between branches is in the conductivity, and is left out of the shares of the heat and of the medians.", "An element's sites are numbered in the order in which the structure lists them.", "Wavevectors q are in the reciprocal axes of the conventional cell. After ≡ comes the shortest equivalent one.", "The values leave out spin–orbit coupling.", "The remaining notes are on the crystal's structure and ground state.", "The gap in r²SCAN is typically 20 to 30% too narrow, by our tests."], "caution": "The crystal's structure or ground state is in some doubt; see the notes after the results.", "structure": {"cell": {"a": 6.844, "b": 10.61, "c": 5.061, "beta": 131.5}, "sites": [["Zr", "4e", 0, 0.1366, 0.25], ["Sn", "4e", 0, 0.5978, 0.25], ["O", "8f", 0.1783, 0.2851, 0.6601], ["O", "8f", 0.2432, 0.031, 0.7441]], "relaxed_in": "r²SCAN", "starting_structure": "a calculated one from the Alexandria database"}, "values": {"conductivity_W_per_m_K": 6.6, "conductivity_by_axis_W_per_m_K": {"a": 8.1, "b": 4.6, "c": 7.0}, "principal_conductivities_W_per_m_K": [4.6, 6.9, 8.3], "isotopically_pure_conductivity_W_per_m_K": 6.6, "conductivity_in_100_nm_grains_W_per_m_K": 4.7, "conductivity_by_axis_within_one_100_nm_grain_W_per_m_K": {"a": 5.7, "b": 3.4, "c": 4.8}, "frequency_below_which_heat_is_carried_in_100_nm_grains_cm-1": {"50%": 101, "90%": 331}, "percent_of_heat_by_the_lowest_three_branches_in_100_nm_grains": 60, "lattice_thermal_diffusivity_mm2_per_s": 2.4, "isochoric_heat_capacity_MJ_per_m3_K": 2.72, "heat_carriers": {"median_free_path_nm": 26, "median_speed_km_per_s": 3.5, "median_lifetime_ps": 7.2, "percent_of_heat_capacity_that_carries_half_the_heat": 0.78}, "frequency_below_which_heat_is_carried_cm-1": {"50%": 77, "90%": 269}, "percent_of_heat_by_frequency_cm-1": {"0 to 50": 24, "50 to 100": 40, "100 to 150": 12, "150 to 200": 9, "200 to 250": 4, "250 to 300": 3, "300 to 350": 2, "350 to 400": 2, "over 400": 5}, "percent_of_heat_by_branch": {"1": 18, "2": 29, "3": 26, "4": 3, "5": 2, "6": 3, "7 to 36": 20}, "modes_that_carry_the_most_heat": [{"branch": 3, "at": "q = (1/7, 0, −1/11)", "equivalent_wavevectors": 2, "frequency_cm-1": 56, "speed_km_per_s": 7.7, "lifetime_ps": 33, "percent_of_heat": 4.5}, {"branch": 2, "at": "q = (0, 0, 1/11)", "equivalent_wavevectors": 2, "frequency_cm-1": 37, "speed_km_per_s": 4.3, "lifetime_ps": 71, "percent_of_heat": 3.5}, {"branch": 2, "at": "q = (1/7, 0, −1/11)", "equivalent_wavevectors": 2, "frequency_cm-1": 31, "speed_km_per_s": 4.7, "lifetime_ps": 60, "percent_of_heat": 3.1}, {"branch": 3, "at": "q = (1/7, 0, 0)", "equivalent_wavevectors": 2, "frequency_cm-1": 73, "speed_km_per_s": 7.5, "lifetime_ps": 20, "percent_of_heat": 2.8}, {"branch": 3, "at": "q = (0, 0, 1/11)", "equivalent_wavevectors": 2, "frequency_cm-1": 55, "speed_km_per_s": 6.6, "lifetime_ps": 21, "percent_of_heat": 2.4}, {"branch": 3, "at": "q = (0, 1/5, 0)", "equivalent_wavevectors": 2, "frequency_cm-1": 42, "speed_km_per_s": 6.5, "lifetime_ps": 25, "percent_of_heat": 2.2}, {"branch": 2, "at": "q = (1/7, 1/5, −1/11)", "equivalent_wavevectors": 4, "frequency_cm-1": 39, "speed_km_per_s": 4.2, "lifetime_ps": 31, "percent_of_heat": 2.1}, {"branch": 1, "at": "q = (1/7, 1/5, −1/11)", "equivalent_wavevectors": 4, "frequency_cm-1": 37, "speed_km_per_s": 4.2, "lifetime_ps": 26, "percent_of_heat": 1.8}], "heat_capacity_weighted_anharmonic_linewidth_percent_of_frequency": 2.4, "cubic_forces_at_classical_thermal_displacements_percent_of_harmonic": 14, "four_phonon_percent_of_heat_carrying_phonons_scattering": 4, "tunnelling_percent_of_conductivity": 8}, "ground_state": {"method": "r²SCAN", "program": "dft", "energy_above_hull_meV_per_atom": 67, "magnetic_order": "none"}, "notes_on_the_results": {"notes": ["The direction of the lowest principal value lies along b.", "The conductivity would be 4% higher without four-phonon scattering, and unchanged in the relaxation-time approximation.", "Our own correction for the longest sound waves, which phono3py's mesh samples poorly, gives 14% of the conductivity.", "The grains' walls are taken to scatter every phonon. The conductivity in grains includes 0.52 W/(m K) of tunnelling, which was calculated again with the walls' scattering added to the modes' widths. The values by axis within one grain include tunnelling.", "Tunnelling isn't calculated again for the mean values without four-phonon scattering and with one isotope of each element, but is held at 0.52 W/(m K).", "By the fitted force constants, the lowest optical mode at Γ is 136 cm⁻¹, moving the atoms mostly along b, with 58% of its kinetic energy on Sn, 28% on Zr and 14% on O (10% on O2); and the lowest mode of the waves that double the cell, at the zone-boundary point q = (1, 0, 0) ≡ (0, 1, 0), is 70 cm⁻¹, moving the atoms mostly along a, with 43% of its kinetic energy on Zr, 38% on Sn and 19% on O (17% on O1). A mode can be low because its atoms are heavy, so these shares needn't show which atom is held most loosely.", "A separate calculation of its harmonic spectrum, by frozen waves, found no imaginary mode at its own wavevectors.", "The remaining notes are on the crystal's structure and ground state.", "Another structure of this formula, one from Alexandria in space group Cmmm, lies 26 meV per atom below the crystal."]}, "run_times": {"this_property": ["Drawing of randomly displaced supercells: 1 s on 4 vCPUs (AMD EPYC).", "r²SCAN single point, 100 runs: from 7 s (36 atoms, 4 k-points) to 29 s (60 atoms, 6 k-points) on 4 vCPUs (AMD EPYC), summing to 29 min.", "r²SCAN single point, 22 runs (60 atoms): from 7 s (2×2×2 k-mesh) to 12 s (12 k-points) on 16 vCPUs (AMD EPYC), summing to 3.4 min.", "r²SCAN DFPT permittivity and Born charges with their ground state (12 atoms, 75 k-points, further k-points of its own for the field's response): 10 s on 16 vCPUs (AMD EPYC).", "phono3py and FourPhonon, phonon Boltzmann transport with three-phonon scattering and randomly sampled four-phonon processes, after a fit of force constants to given forces (12 atoms, 770 three-phonon q-points): 5.0 min on 16 vCPUs (Intel Xeon).", "Together these used 4.2 vCPU-hours."]}}